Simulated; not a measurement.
{"formula": "ScMgPd2Al2", "space_group": "P-3m1", "property": "optical response and colour of a metal", "method": {"name": "r²SCAN", "program": "dft", "known_error": "In our tests on 21 metals, its reflectance near 633 nm missed the measured one by 4 percentage points in the median, but by 19 to 28 in copper, TiN and AuAl₂, and in an earlier test by 38 in VN."}, "notes": ["The spectrum is that of independent particles, without local fields or spin–orbit coupling. The free electrons' damping isn't calculated, but taken as 0.1 eV. The transitions between bands are smeared by 0.1 eV, and their lifetimes, which would smooth peaks and dips, are left out.", "A reflectance is a flat surface's at normal incidence, and the colour is that of its mirror reflection in daylight. They and ε are means over polarisations. The film is free-standing and has that mean ε, and the sunlight is AM1.5G. The sphere is far smaller than the wavelength, and a value for a range is a mean over photon energy. The dip is the lowest clear local minimum from 390 to 750 nm, and its place is only rough.", "The lowest plasmon is taken as the first energy at which ε₁ rises through zero with an ε₂ under 2, or under 5 if that zero is sharp. The strongest peak of energy loss can lie far higher. Over 8 eV ε₁ often grazes zero, so the plasmon can be many eV wide, and another zero could have counted. Its energy hasn't been tested against measurement."], "values": {"unscreened_plasma_energy_of_free_electrons_eV": 5.84, "polarisation_of_plasmon_and_onset": "none, as they are those of the mean ε", "lowest_plasmon_eV": 14.08, "interband_onset_eV": null, "reflectance_percent": {"450 nm": 46, "550 nm": 45, "633 nm": 63, "650 nm": 66}, "permittivity_at_633_nm": {"ε1": -8.8, "ε2": 10}, "dip_in_reflectance": {"wavelength_nm": 520, "reflectance_percent": 44}, "interband_ε2": {"0.5 eV": 75, "0.75 eV": 31, "1 eV": 19, "1.25 eV": 17, "1.5 eV": 19, "2 eV": 9.1, "3 eV": 9.7, "5 eV": 5.8}, "plasmonic_quality_−ε1/ε2_at_633_nm": 0.88, "colour_CIELAB": {"L*": 75, "a*": 11, "b*": 4, "C*": 11}, "sunlight_absorbed_by_an_opaque_piece_percent": 35, "daylight_through_a_10_nm_film_percent": 42, "width_of_hyperbolic_range_eV": 0.0, "absorption_of_a_small_sphere_in_water_um2_per_um3": {"400 to 700 nm": 23, "700 to 1350 nm": 5.4}, "mean_interband_ε2_from_800_to_2500_nm": 27}, "structure": {"cell": {"a": 4.409, "c": 5.989}, "sites": [["Sc", "1a", 0, 0, 0], ["Mg", "1b", 0, 0, 0.5], ["Pd", "2d", "1/3", "2/3", 0.2622], ["Al", "2d", "1/3", "2/3", 0.7312]], "relaxed_in": "r²SCAN", "starting_structure": "a calculated one from the Alexandria database"}, "ground_state": {"method": "r²SCAN", "program": "dft", "energy_above_hull_meV_per_atom": 82, "magnetic_order": "none"}, "notes_on_the_results": {"notes": ["The mean ε₁ first rises through zero at 2.77 eV, but with an ε₂ of 9.1 that is too damped to count as a plasmon. The lowest zero that is sharp, or has little loss, is the plasmon at 14.08 eV.", "Up to 8 eV, the mean ε₂ of the transitions between bands has a local peak of 12 at 3.9 eV. It is already over 1 at 0.3 eV, the lowest energy that is looked at, so no onset is given. A clear window, in which it stays under 1 just above the plasmon, is looked for only where the plasmon lies under 5 eV.", "At 633 nm, by axis, ε is −5.6 + 6.5i across c and −15 + 17i along c. Depending on the polarisation, it reflects 59% across c and 72% along c, a contrast of 13 points.", "Between 0.5 and 5 eV, a small sphere of it in water absorbs with its most prominent peak at 2.08 eV, where its cross-section for each volume is 28 μm² per μm³ and ε is −2.9 + 5.9i for the polarisation that absorbs most. By 5 eV that cross-section has risen further, to 92. The sphere's plasmon needs ε₁ near −3.5 and a small ε₂.", "From 2.24 eV to 3.80 eV, ε₁ is negative for one polarisation and positive for another, and that is the widest of several such stretches. But to count as hyperbolic it has to be larger in size than ε₂ in both, and no such range is 0.05 eV wide. Within that stretch it comes nearest at 2.84 eV, where ε is 4.0 + 10i across c and −6.7 + 7.4i along c."]}, "run_times": {"this_property": ["r²SCAN single point with independent-particle optics (6 atoms, 800 k-points, 79 bands, k·p interpolation between the k-points): 43 s on 4 vCPUs (AMD EPYC)."]}}